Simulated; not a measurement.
{"material": "amorphous Hf₅₁Al₃₄Ti₁₅ oxide", "nominal_atomic_percent": {"Al": 12.01, "Hf": 18.02, "O": 64.66, "Ti": 5.3}, "how_its_cells_were_made": "The learned potential PET-MAD-S 1.6 cooled 6 melts of about 100 atoms (starting temperature 4200 to 4400 K) at 93 to 96 K/ps, with its pressure corrected to DFT's, to 45% of their starting temperature, and then to 300 K in a few ps. VASP, in r²SCAN+rVV10 without spin, then relaxed each glass's atoms and volume at 0 K. Springs kept the hot anions from pairing. So fast a quench leaves more disorder than a real glass has, and the composition may really crystallise or unmix.", "cell": "Number 4 of 6. One cell's values scatter about the glass's.", "atoms_in_the_cell": {"Al": 12, "Hf": 18, "O": 64, "Ti": 5}, "structure": {"method": "A learned potential's quench, last relaxed in r²SCAN+rVV10 by our DFT code.", "cubic_cell_side_angstrom": 10.42, "positions_angstrom": {"Al": [[7.2, 5.16, 9.68], [3.34, 2.25, 0.19], [7.35, 6.87, 4.15], [5.69, 2.25, 8.29], [0.73, 8.74, 7.81], [6.25, 7.89, 1.15], [0.21, 6.3, 6.11], [7.9, 4.02, 4.36], [2.69, 4.32, 4.45], [6.22, 5.32, 1.79], [4.53, 7.01, 4.5], [3.06, 6.69, 7.41]], "Hf": [[0.98, 1.41, 6.35], [8.09, 0.1, 7.97], [4.33, 10.02, 2.16], [9.07, 3.1, 0.9], [0.28, 5.22, 9.36], [8.39, 7.25, 7.77], [9.04, 3.24, 7.44], [4.22, 1.65, 5.23], [5.78, 2.64, 2.49], [1.02, 0.14, 2.35], [7.03, 0.01, 4.26], [9.75, 7.85, 0.52], [5.89, 4.84, 6.83], [2.52, 9.23, 4.85], [5.06, 9.28, 7.39], [10.42, 5.28, 3.02], [2.84, 8.08, 10.33], [2.75, 3.63, 7.89]], "O": [[0.82, 8.88, 3.8], [7.59, 2.08, 4.28], [8.54, 10.41, 5.83], [1.96, 1.18, 0.53], [6.17, 3.97, 8.68], [9.16, 3.65, 3.1], [6.98, 8.77, 7.57], [3.86, 5.2, 6.76], [7.46, 1.97, 7.77], [2.43, 9.3, 1.43], [6.05, 6.48, 5.33], [2.42, 3.0, 5.85], [6.8, 6.15, 8.05], [10.38, 1.87, 2.18], [9.49, 8.86, 8.47], [7.86, 8.52, 4.3], [0.62, 0.88, 4.39], [5.59, 10.29, 5.72], [8.8, 4.03, 9.31], [8.98, 0.02, 3.27], [3.72, 7.83, 5.98], [4.81, 4.22, 1.52], [4.16, 8.57, 3.67], [2.29, 5.47, 8.59], [3.61, 5.72, 3.85], [9.48, 7.66, 5.98], [1.76, 4.2, 2.89], [2.48, 3.8, 0.27], [4.54, 1.5, 1.23], [9.91, 1.15, 7.73], [9.94, 2.74, 5.59], [0.66, 3.64, 8.04], [7.39, 4.3, 0.91], [1.63, 9.52, 9.1], [8.67, 5.72, 4.24], [4.09, 2.62, 9.08], [6.19, 6.32, 0.27], [7.71, 0.19, 9.91], [0.92, 7.17, 9.87], [7.53, 1.74, 1.64], [10.37, 4.7, 0.92], [6.51, 4.35, 3.36], [7.63, 4.11, 6.11], [8.85, 6.47, 9.65], [5.33, 0.99, 3.59], [1.4, 7.29, 7.02], [3.85, 7.9, 8.5], [2.98, 0.3, 6.13], [5.43, 0.44, 8.36], [6.46, 9.72, 2.26], [2.85, 0.33, 3.48], [1.03, 5.42, 4.88], [10.06, 9.81, 0.94], [6.29, 6.9, 2.7], [2.94, 6.47, 1.06], [9.89, 1.79, 10.11], [0.73, 9.67, 6.29], [4.75, 8.68, 0.64], [10.08, 7.03, 2.23], [7.87, 8.43, 0.77], [9.66, 5.57, 7.38], [5.08, 2.79, 6.64], [1.98, 1.61, 8.2], [4.05, 3.11, 3.9]], "Ti": [[9.63, 9.23, 4.88], [0.89, 0.87, 9.48], [8.06, 10.35, 1.18], [9.52, 1.85, 3.85], [3.06, 4.83, 1.65]]}}, "density": {"method": "The volume that VASP's r²SCAN+rVV10 gave after the learned potential's quench.", "known_error": "It was 4% from the measured density (root mean square) in 45 oxide glasses and dense films.", "g_per_cm3": 7.04}, "thermal_conductivity": {"method": "Calculated by the harmonic theory of Allen and Feldman, in r²SCAN+rVV10 without spin, by our plane-wave PAW DFT code. That relaxed the cell's atoms again at its volume, to 0.003 eV/Å, and found its force constants by perturbation theory, at 500 eV and Γ. They were interpolated to 4×4×4 wavevectors, with the long-ranged forces of the Born charges. A mode's diffusivity sums its couplings to the others by the heat flux, and we gave that sum's delta function a Gaussian's standard deviation of 1.3 meV, which is four spacings of the lower half of the modes. The modes have Bose–Einstein statistics, and the structure is frozen at every temperature. Anharmonicity, the long free paths of sound waves, any electrons' heat and a film's interfaces are left out.", "known_error": "It usually reads low, and it failed its check on films. For about 55 bulk oxide glasses at room temperature, it gave a median 0.8 of the measured value, and 0.65 to 1.1 for eight in ten. About a quarter of those were measured as diffusivities, which we multiplied by our own heat capacities. For 19 oxide and nitride films the median was 0.8 too, but that range was 0.5 to 1.6, and it predicted the changes between one laboratory's films no better than assuming none. In–Zn and In–Ga–Zn oxides read 0.45 to 0.75, and no oxide of Hf or Zr could be checked. Other temperatures are nearly unchecked, and the cold values can be much lower still, as Si₃N₄'s was at 100 K.", "at_300_k_w_per_m_k": 0.965, "along_x_y_and_z_at_300_k_w_per_m_k": [0.94, 1.06, 0.896], "by_temperature_w_per_m_k": {"100 K": 0.419, "150 K": 0.611, "200 K": 0.764, "250 K": 0.879, "300 K": 0.965, "400 K": 1.07, "500 K": 1.14, "600 K": 1.18}}, "dielectric_response": {"method": "Perturbation theory in r²SCAN+rVV10 by our DFT code, on a shifted 2×2×2 mesh, with the ions' part from the harmonic modes at Γ. One soft mode can dominate that part in a cell.", "known_error": "These weren't themselves checked against measurements. In 356 oxide cells both constants were a median 2% above those of a method in VASP, whose static constant erred by about 25% against measured oxides. That one was 1.6 to 1.8 times too high for five of nine films with much La or Zr, and only 0.4 to 0.6 of the four highest measured constants, those of Nb₂O₅, SrTa₂O₆, LaLuO₃ and a bismuth borate.", "electronic_dielectric_constant": 4.11, "static_dielectric_constant": 20.0, "mean_born_charges_e": {"Al": 3.04, "Hf": 4.9, "O": -2.3, "Ti": 4.54}}, "run_times": ["r²SCAN+rVV10 relaxation, perturbation theory with a field and Allen–Feldman sums in our DFT code (99 atoms): 607 s on 16 vCPUs (AMD EPYC)."]}